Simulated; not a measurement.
{"formula": "Ba7Sn3N2", "space_group": "Cmmm", "property": "Bader charges", "method": {"name": "r²SCAN, with Bader's analysis of the density", "program": "our DFT code", "known_error": "In our tests on over 100 crystals, our DFT code's and VASP's mean charges of an element differed by 0.01 e in the median, and by about 0.3 e at most, in perchlorates, where our DFT code's match a calculation with all the electrons."}, "notes": ["Sites are numbered by element in the order of the structure's list, and are given only where an element's atoms differ by 0.05 e or more.", "A Bader charge is not an oxidation state: in a salt it's usually smaller, and in an alloy it also counts how the atoms share the space.", "Our own script averages the atoms' charges, and gives any maximum of the density on a bond between two like atoms of a non-metal or metalloid to those atoms.", "Electrons between the atoms, as in an electride, count as an atom's unless the density has a maximum there.", "The values leave out spin–orbit coupling."], "caution": "The crystal's structure or ground state is in some doubt; see the notes after the results.", "structure": {"cell": {"a": 5.351, "b": 26.824, "c": 5.688}, "sites": [["Ba", "2a", 0, 0, 0], ["Ba", "4i", 0, 0.2015, 0], ["Ba", "4i", 0, 0.4049, 0], ["Ba", "4j", 0, 0.1039, 0.5], ["Sn", "2c", 0.5, 0, 0.5], ["Sn", "4j", 0, 0.2873, 0.5], ["N", "4i", 0, 0.1083, 0]], "relaxed_in": "r²SCAN", "starting_structure": "a calculated one from the Alexandria database"}, "values": {"mean_charges_e": {"Ba": 1.19, "Sn": -1.54, "N": -1.86}, "charges_of_unlike_sites_e": {"Ba1": 1.2, "Ba2": 1.14, "Ba3": 1.2, "Ba4": 1.23, "Sn1": -2.14, "Sn2": -1.23}, "mean_basin_volumes_Å3": {"Ba": 29.8, "Sn": 53.3, "N": 19.7}}, "ground_state": {"method": "r²SCAN", "program": "our DFT code", "energy_above_hull_meV_per_atom": 26, "magnetic_order": "none"}, "notes_on_the_results": {"notes": ["The remaining notes are on the crystal's structure and ground state.", "The ground state's bands, in r²SCAN, touch or overlap only slightly, and that functional can close a real gap."]}, "run_times": {"this_property": ["Our DFT code, r²SCAN single point with Bader charges (12 atoms, 270 k-points): 16 s on 16 vCPUs (AMD EPYC)."]}}